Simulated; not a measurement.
{"formula": "Ba5Sb2O10", "space_group": "Cmc2_1", "property": "spin–orbit splittings at the band edges", "method": {"name": "r²SCAN with spin–orbit coupling", "program": "dft", "known_error": "In our tests on 11 semiconductors with no atom heavier than tellurium, r²SCAN's split-off energies were typically 5% under the measured ones (in Carrier and Wei, arXiv:cond-mat/0403409), while its gaps are usually too narrow, and its spin splittings have had only one test against measurement (Sakano et al., arXiv:1205.3005)."}, "notes": ["The bands, and so the gap, were made self-consistent with spin–orbit coupling, with no atom moved.", "Coordinates of k are in the reciprocal axes of the conventional cell.", "The remaining notes are on the crystal's structure and ground state.", "The gap in r²SCAN is typically 20 to 30% too narrow, by our tests."], "structure": {"cell": {"a": 6.085, "b": 10.578, "c": 18.121}, "sites": [["Ba", "4a", 0, 0.0019, 0], ["Ba", "4a", 0, 0.0066, 0.2619], ["Ba", "4a", 0, 0.3175, 0.1107], ["Ba", "4a", 0, 0.3294, 0.8813], ["Ba", "4a", 0, 0.3406, 0.6514], ["Sb", "4a", 0, 0.3304, 0.4596], ["Sb", "4a", 0, 0.3422, 0.3015], ["O", "4a", 0, 0.0682, 0.1305], ["O", "4a", 0, 0.1937, 0.3743], ["O", "4a", 0, 0.4806, 0.5205], ["O", "4a", 0, 0.4933, 0.7548], ["O", "8b", 0.2154, 0.4075, 0.3836], ["O", "8b", 0.2323, 0.2403, 0.5099], ["O", "8b", 0.2423, 0.2755, 0.2444]], "relaxed_in": "r²SCAN", "starting_structure": "a guess, made by putting other elements into another crystal's structure, and relaxing or resizing it with learned potentials"}, "values": {"r²SCAN_gap_without_the_coupling_eV": 3.45, "r²SCAN_gap_with_the_coupling_eV": 3.44, "valence_top_at": "near k = (0.61, 0, 0)", "conduction_bottom_at": "Γ", "valence_spin_splitting_meV": 4, "conduction_spin_splitting_meV": 0, "conduction_spin_splitting_coefficient_α_eV_Å": "under 0.05"}, "ground_state": {"method": "r²SCAN", "program": "dft", "energy_above_hull_meV_per_atom": 0, "magnetic_order": "none"}, "notes_on_the_results": {"notes": ["Without the coupling, neither edge is a threefold level that lies clear of the other bands, so no split-off energy is given.", "Spins at the valence edge: the band's two branches lie 3.5 meV apart. The edge is a valley away from the k-points at which time reversal makes them meet, so it has no linear coefficient.", "Spins at the conduction edge: the band's two branches lie within 1 meV of each other. Near Γ they have no splitting that is linear in k, or one with a coefficient under 0.05 eV Å. The fit gives about 0.006, which is too small to be resolved here."]}, "run_times": {"this_property": ["r²SCAN+SOC single point with band energies (34 atoms, 24 k-points, with a search for the band edges over many further k-points): 3.2 min on 16 vCPUs (AMD EPYC)."]}}